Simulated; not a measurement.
{"formula": "YZrNi2", "space_group": "Amm2", "property": "relaxed structure and formation energy", "method": {"name": "r²SCAN", "program": "dft", "known_error": "On alloys and other crystals with few anions or none in our tests, it missed measured formation enthalpies by 0.05 eV per atom and volumes by 1.5% on average. Its competing phases and elements may have used any of our builds. Put on one zero, their energies agreed within 0.13 meV per atom in nine of ten, but about one magnetic run in fifty ended in another state."}, "notes": ["A learned potential took the relaxation's first steps, and DFT finished it. No distortion of lower symmetry was looked for, except any that an order of spins or orbitals brings, so the crystal may be unstable against one.", "The hull is built from a list of measured and predicted phases of these elements, in the same method. Most of those were relaxed by a learned potential and then loosely by DFT, which in a few left the potential's cell as it was.", "In our tests the cohesive energies of 22 transition metals missed by 0.4 eV per atom on average, and a compound carries its elements' errors in proportion.", "The states at the Fermi level are averaged over about 0.1 eV.", "A label such as Ni1 counts that element's sites, in the structure's order.", "The formation energy is relative to hcp Y (ferromagnetic in r²SCAN, unlike the real metal; the moments lower that metal by about 40 meV per Y atom), ω-Zr (lower in r²SCAN than its usual form) and ferromagnetic fcc Ni."], "caution": "Some of these results are doubtful; see the notes after them.", "values": {"formation_energy_eV_per_atom": -0.362, "energy_above_hull_meV_per_atom": 53, "cohesive_energy_eV_per_atom": 5.14, "band_gap_eV": 0.0, "states_at_fermi_level_per_eV_per_atom": 0.74, "unenhanced_sommerfeld_coefficient_mJ_per_K2_per_mol_of_atoms": 1.74, "density_g_per_cm3": 6.82, "volume_Å3_per_atom": 18.1, "magnetic_order": "none", "dimensions_of_bonding": 3, "is_polar": true, "nearest_neighbours_Å": {"Ni–Ni": 2.6, "Zr–Ni": 2.66, "Y–Ni": 2.73}, "neighbours": {"Y": "7 Ni (1 at 2.73 and 6 at 2.82 Å), 6 Zr (2 at 3.45 and 4 at 3.52 Å) and 2 Y at 3.46 Å", "Zr": "7 Ni (2 at 2.66, 4 at 2.78 and 1 at 2.93 Å), 6 Y (2 at 3.45 and 4 at 3.52 Å) and 2 Zr at 3.46 Å", "Ni1": "2 Ni at 2.60 Å, 3 Y (1 at 2.73 and 2 at 2.82 Å) and 4 Zr at 2.78 Å", "Ni2": "2 Ni at 2.60 Å, 3 Zr (2 at 2.66 and 1 at 2.93 Å) and 4 Y at 2.82 Å"}, "lowest_mixture_of_other_formulas": [{"formula": "YNi", "space_group": "Pnma", "share_of_atoms": 0.5, "formation_energy_eV_per_atom": -0.374, "structure_is_from": "the Materials Project"}, {"formula": "ZrNi", "space_group": "Cmcm", "share_of_atoms": 0.5, "formation_energy_eV_per_atom": -0.456, "structure_is_from": "the Materials Project"}], "energy_above_that_mixture_meV_per_atom": 53}, "structure": {"cell": {"a": 4.223, "b": 3.462, "c": 9.902}, "sites": [["Y", "2a", 0, 0, 0], ["Zr", "2b", 0.5, 0, 0.2759], ["Ni", "2a", 0, 0, 0.7243], ["Ni", "2b", 0.5, 0, 0.5718]], "relaxed_in": "r²SCAN", "before_relaxation": {"source": "a calculated one from the Alexandria database", "space_group": "Amm2", "cell": {"a": 4.246, "b": 3.49, "c": 9.957}, "sites": [["Y", "2a", 0, 0, 0], ["Zr", "2b", 0.5, 0, 0.2778], ["Ni", "2a", 0, 0, 0.7246], ["Ni", "2b", 0.5, 0, 0.5716]]}}, "notes_on_the_results": {"notes": ["Another structure of this formula, one from Alexandria in space group P2_1/m, lies 46 meV per atom below the crystal. That structure has a formation energy of −0.408 eV per atom and 18.2 Å³ per atom, and is listed with 8 atoms in its primitive cell. On its own mesh of k-points, that structure's gap is zero in r²SCAN.", "No lower state came from starting with parallel or opposed spins."]}, "run_times": {"relaxation_and_ground_state": ["The learned potential PET-OMat, first guess at the structure, which DFT may not use (4 atoms): 11 s on 4 vCPUs (Intel Xeon).", "r²SCAN single point, 12 runs: from 9 s (4 atoms, 480 k-points, light settings) to 28 s (8 atoms, 240 k-points, spin-polarised, light settings) on 4 vCPUs, summing to 3.1 min.", "r²SCAN single point, 2 runs (8 atoms, 270 k-points, spin-polarised, light settings): 14 s each on 16 vCPUs.", "r²SCAN relaxation (4 atoms, 540 k-points, 5 steps): 23 s on 4 vCPUs (Intel Xeon).", "r²SCAN relaxation (4 atoms, 3,000 k-points, 7 steps): 31 s on 16 vCPUs (AMD EPYC).", "r²SCAN single point with band energies (4 atoms, 576 k-points, bands at 490 k-points): 30 s on 4 vCPUs (Intel Xeon).", "Together these used 33 vCPU-minutes."]}}